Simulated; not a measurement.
{"formula": "Ag7SbTe6", "space_group": "R3", "property": "band gap", "method": {"name": "HSE06, without phonons or spin–orbit coupling", "program": "dft", "known_error": "In our tests HSE06 closed several narrow gaps, of up to 0.3 eV, and an optical one of 0.75 eV. A zero can also be false where the real crystal has a lower symmetry."}, "notes": ["The calculation keeps the crystal's symmetry, so it could miss a gap that needs orbitals or charges to order, or atoms to pair."], "values": {"band_gap_eV": 0.0, "band_gap_with_spin_orbit_eV": null}, "structure": {"cell": {"a": 7.488, "c": 22.611}, "sites": [["Ag", "3a", 0, 0, 0], ["Ag", "9b", 0.0041, 0.3111, 0.531], ["Ag", "9b", 0.0158, 0.6919, 0.8009], ["Sb", "3a", 0, 0, 0.6653], ["Te", "9b", -0.0044, 0.6546, 0.5937], ["Te", "9b", -0.0031, 0.3425, 0.7386]], "relaxed_in": "r²SCAN+rVV10", "starting_structure": "a calculated one from the Alexandria database"}, "ground_state": {"method": "r²SCAN+rVV10", "program": "dft", "energy_above_hull_meV_per_atom": 59, "band_gap_eV": 0.0, "band_gap_with_spin_orbit_eV": 0.0, "magnetic_order": "none"}, "notes_on_the_results": {"notes": ["HSE06 with spin–orbit coupling wasn't run, since so plain a metal would have no gap with it either.", "The remaining notes are on the crystal's structure and ground state.", "The ground state's Fermi level lies about 0.3 eV below a gap of about 1.0 eV, with 2 holes between them for every 14 atoms."]}, "run_times": {"this_property": ["HSE06 single point with band energies (14 atoms, 50 k-points, bands at 6 k-points): 1.7 min on 16 vCPUs (AMD EPYC).", "HSE06 single point (14 atoms, 50 k-points): 48 s on 16 vCPUs (AMD EPYC).", "Together these used 39 vCPU-minutes."]}}